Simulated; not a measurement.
{"formula": "Rb5PuO4", "space_group": "P-1", "property": "magnetic ground state among collinear orders", "method": {"name": "r²SCAN+rVV10", "program": "dft", "known_error": "On compounds of Ce, Yb and the actinides in our tests, it told rightly whether a magnet has a net moment or is an antiferromagnet in 29 of 41, and gave moments to 30 of 43 that have no magnetic order."}, "notes": ["The moments are spins alone, and a site's is that within a sphere whose radius is about 0.4 of its atom's shortest bond.", "A label such as O1 counts that element's sites, in the structure's order.", "The values with spin–orbit coupling rest on a further run, with no atom moved and the spins started along c. All the others leave it out. A small change in an actinide's spin doesn't show that the coupling matters little.", "A partly filled 5f shell has several states in r²SCAN, and a calculation can end in one that is up to 0.1 eV per atom above the lowest, with another gap and another ranking of the magnetic orders. An order of the 5f electrons can distort a crystal far more here than it really does: in our tests it strained a cubic one by 3.5%.", "The moments on plutonium are the spins alone, without the orbital moment, which opposes the spin and is usually as large or larger. The real moments on plutonium, and their order, may be quite different, or they may vanish.", "The fillings of the 5f orbitals in these states weren't compared, so some of the difference between them may not be a coupling of the spins.", "r²SCAN puts the filled 5f levels of plutonium too high and the empty ones too low, so the real gap may be much wider than r²SCAN's, as it was by 1.5 to 2 eV in our tests of three dioxides.", "The ground state's two gaps alone don't show whether spin–orbit coupling has inverted the bands.", "With spin–orbit coupling a gap in r²SCAN+rVV10 is usually too narrow, unless the bands are inverted, so it needn't be nearer the real one than the gap without."], "caution": "Some of these results are doubtful; see the notes after them.", "values": {"magnetic_order": "antiferromagnetic", "kind_of_order_is_decided_in_this_method": true, "net_moment_μB_per_formula_unit": 0.0, "site_moments_μB": {"Pu": [3.46, -3.46], "O1": [0.06, -0.06]}, "with_spin_orbit": {"sizes_of_spin_moments_μB": {"Pu": 3.29}}, "without_it_on_the_same_k_points": {"sizes_of_spin_moments_μB": {"Pu": 3.46}}, "list_of_orders": [{"order": "the ground state's order (spins opposed in all of the Pu–Pu pairs at 3.69 Å, none at 7.63 Å and half at 10.42 Å)", "energy_meV_per_magnetic_atom": -33}, {"order": "spins opposed in all of the Pu–Pu pairs at 3.69 Å, all at 7.63 Å and half at 10.42 Å", "energy_meV_per_magnetic_atom": -4.6}, {"order": "spins opposed in half of the Pu–Pu pairs at 3.69 Å, all at 7.63 Å and 1/4 at 10.42 Å", "energy_meV_per_magnetic_atom": -2.3}, {"order": "spins opposed in half of the Pu–Pu pairs at 3.69 Å, none at 7.63 Å and 3/4 at 10.42 Å", "energy_meV_per_magnetic_atom": -1.9}, {"order": "parallel spins", "energy_meV_per_magnetic_atom": 0}]}, "structure": {"cell": {"a": 3.691, "b": 7.633, "c": 10.235, "alpha": 90.14, "beta": 96.28, "gamma": 90}, "sites": [["Rb", "1a", 0, 0, 0], ["Rb", "2i", 0.416, 0.2686, 0.7231], ["Rb", "2i", 0.416, 0.7293, 0.723], ["Pu", "1c", 0, 0.5, 0], ["O", "2i", 0.063, 0.5008, 0.2085], ["O", "2i", 0.5, 0.3003, 0.0001]], "relaxed_in": "r²SCAN+rVV10", "starting_structure": "a calculated one from the Alexandria database"}, "ground_state": {"method": "r²SCAN+rVV10", "program": "dft", "energy_above_hull_meV_per_atom": 40}, "notes_on_the_results": {"notes": ["By their coarse meshes of k-points, the list's energies can be several meV off.", "The crystal's structure is within 0.1 Å of space group P2/m.", "The crystal's relaxation began in space group C2/m with 10 atoms in the primitive cell, and didn't keep that symmetry.", "Spins are opposed in all of the Pu–Pu pairs at 3.69 Å. The spins form alternating (100) layers, 3.7 Å apart.", "This is the lowest state found from 12 collinear starts. The list's distances and energies, per Pu, are from rougher runs with fewer k-points, on the structure relaxed from parallel spins. With the two compared states relaxed and with the full k-points, this state lies 42 meV per Pu below parallel spins. The list leaves out further states, from −0.2 up. In the list, the states at −4.6, −2.3, −1.9 and 0 are metals."]}}